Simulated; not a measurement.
{"formula": "CuSbS2", "space_group": "Pnma", "property": "the electronic and static permittivities, Born charges and optical vibrations at Γ", "method": {"name": "the dielectric response, starting from the crystal as relaxed in revPBE", "program": "our DFT code", "run_in": "revPBE", "as_run": ["Our DFT code calculated the response to a field and the vibrations at Γ by perturbation theory in revPBE, for the relaxed crystal. The k-mesh may be coarse for the vibrations. It wasn't refined further, since a small error in their forces would change the static permittivity by under 4%."], "by_quantity": ["birefringence: revPBE, of the electrons alone, at long wavelengths; in size", "refractive index: revPBE, of the electrons alone, at long wavelengths"], "in_general": "Perturbation theory gives the electronic permittivity and, except in most magnets, the Born charges. Where it can't take the ground state's functional, another stands in. Harmonic vibrations give the ions' part. Against measurements, r²SCAN's electronic permittivity was typically 5% off (HSE06's 2%), at worst 31% high or 66% low, and the top frequency 3%. Across 120 crystals, r²SCAN's static permittivity was typically 4% off below 20, and 21% above. Our DFT code gives the electrons' response and force constants. A repeat uses VASP. Our own scripts take slopes where runs give only forces or Berry phases, impose symmetry and sum rules, find the modes, and apply Gonze and Lee's formulas.", "caveats": ["In our tests r²SCAN's ε∞ was 7% above measurement in GaAs, but 29% in Cu₂O, whose band edge has d states."]}, "notes": ["Our DFT code calculated the response to a field and the vibrations at Γ by perturbation theory in revPBE, for the relaxed crystal. The k-mesh may be coarse for the vibrations. It wasn't refined further, since a small error in their forces would change the static permittivity by under 4%."], "caution": "Some of these results are doubtful; see the notes after them.", "structure": {"cell": {"a": 6.203, "b": 3.867, "c": 14.71}, "sites": [["Cu", "4c", 0.2566, 0.25, 0.1718], ["Sb", "4c", 0.2618, 0.25, 0.934], ["S", "4c", 0.1303, 0.25, 0.3219], ["S", "4c", 0.3693, 0.25, 0.598]], "relaxed_in": "revPBE", "starting_structure": "a measured one from the Crystallography Open Database"}, "values": {"electronic_permittivity": 13.41, "static_permittivity": 25.0, "refractive_index": 3.663, "birefringence": 0.264, "lowest_optical_vibration_at_Γ_in_cm⁻¹": 31, "highest_vibration_at_Γ_without_the_longitudinal_shift_in_cm⁻¹": 313, "highest_vibration_at_Γ_with_the_longitudinal_shift_in_cm⁻¹": 318}, "notes_on_the_results": {"notes": ["Electronic permittivity ε∞, with the ions held: 12.56 along a, 14.50 along b and 13.19 along c, with a mean of 13.41. Well below the gap and above the vibrations, the mean gives a refractive index of 3.663, and the birefringence is 0.264. Light that passes straight through the layers has indices of 3.544 and 3.808, which differ by 0.264. In revPBE, whose gaps are usually too narrow, the least direct gap is only 0.80 eV, so the index and the figures that follow from it may be too large. In our tests r²SCAN's ε∞ was 7% above measurement in GaAs, but 29% in Cu₂O, whose band edge has d states.", "Born charges in e, as means over directions: Cu +0.82 (principal values +0.62, +0.89 and +0.96), Sb +3.43 (principal values +1.61, +3.69 and +5.00), S1 −1.97 (principal values −3.74, −1.51 and −0.66), S2 −2.29 (principal values −2.70, −2.23 and −1.94).", "Static permittivity, with the ions free and the cell held: 15.4 along a, 40.9 along b and 18.6 along c, with a mean of 25.0. For a field straight across the layers it is 18.6. Of the 11.6 that the ions add to the mean, 4.77 comes from the vibration at 59 cm⁻¹ (kinetic energy 48% Cu, 41% Sb and 11% S), 3.95 from that at 181 cm⁻¹ (72% S and 19% Cu) and 1.38 from that at 159 cm⁻¹ (78% S and 21% Sb). The polar vibrations' mean frequency, weighted by what each adds and taken over inverse squares, is 85 cm⁻¹.", "Optical vibrations at Γ, without the longitudinal shift, run from 31 to 313 cm⁻¹, and number 45. The lowest one's kinetic energy is 77% Sb and 14% S, and the highest one's 87% S and 13% Sb. With the field that a long polar wave brings, the highest frequency in any direction is 318 cm⁻¹."], "on_the_method": {"caveats": ["In revPBE, whose gaps are usually too narrow, the least direct gap is only 0.80 eV, so the index and the figures that follow from it may be too large."]}}, "run_times": {"this_calculation": ["Our DFT code, revPBE DFPT Γ-point phonons, permittivity and Born charges with their ground state (16 atoms, 80 k-points, 448-point k-mesh for the field's response in a reduced basis): 6.2 min on 16 vCPUs (AMD EPYC)."]}}